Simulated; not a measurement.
{"series": "As on the Ga site of In₀.₅Ga₀.₅As in a stack of Al₂O₃ on In₀.₅Ga₀.₅As(110), by its depth at interface 2, the lower (110) face of In₀.₅Ga₀.₅As under Al₂O₃", "what_changes": "its depth, and with it the local bonds and strain, and the potential of any built-in field, which in a glass is an accident of this small cell", "about": "These values are gathered from the members' own records, and the series may have further members that aren't given here. A pair of members is compared in the methods that have both. The methods disagree on it if two put it in opposite orders, each by more than any stated margin, and it's otherwise too close to tell if one is within that margin. Signs are counted likewise. A percentage is null where the mean size is within the margin. Agreement between methods doesn't show that they're right.", "quantities": [{"quantity": "the formation energy of charge 0, in eV, with atoms exchanged with their elements", "methods_and_checks": ["Plane-wave PAW DFT, with waves that fade out about a cutoff of 510 eV and end at 561, the one k-point (¼, ¼, ¼) and 0.01 eV of Gaussian smearing. The meta-GGA r²SCAN and the screened hybrid HSE06 each relaxed all the atoms, at a fixed lattice. Each cell is a periodic stack of 200 to 350 atoms or so, and a charge's images are corrected for in a model of layered dielectrics. Each charge has the lowest form that a search found near that site with the charge kept at the defect. Where a level lies outside the stack's gap, one of its charges is only metastable, and may lie several eV over a form that gives its carrier to the bands. A layer's band edges are calculated apart, in the same functional on a k-mesh, and lined up by the potential at its inner atoms. They are the bulk material's, and lack a thin layer's confinement, though a monolayer's are those of the lone sheet. A crystal's have r²SCAN's shift from spin–orbit coupling, which nothing else has, and a glass's lie in the tails of its bands. Against 10 measured levels of dangling bonds at Si and SiC under SiO₂, HSE06 was 0.58 eV off on average (28% of the gap). That failed our check, as it did no better between like cases than predicting no change. On Si its +1/0 levels were on average 0.31 eV too low (28%), and its 0/−1 levels 0.13 eV too high (12%). On SiC those of a C adatom over a second-layer C, which may not be the measured centre, were 2.01 eV too high (62%). Against 46 measured levels of main-group defects in bulk crystals, placed in the middle of such stacks' channels, HSE06 gave a value for 43, and was 0.13 eV off on average (7% of the gap). That missed our marks, but beat predicting no change between like cases. Against 24 measured levels of transition metals placed likewise, HSE06 was 0.18 eV off on average (13% of the gap). That passed our check. Against 9 measured levels in insulators, which are less surely assigned, HSE06 gave a value for 7, and was 0.54 eV off on average (8% of the insulator's calculated gap), mostly too low. That missed our marks, but beat predicting no change between like cases. Against 36 measured valence offsets at insulators, HSE06 was 0.73 eV off on average (36% of their size), mostly too low. That missed our marks, but beat predicting no change between like cases. HSE06's isotropic hyperfine couplings were a median of 22% from 9 measured ones. That missed our marks, but beat predicting no change between like cases. On Al₂O₃ on In₀.₅Ga₀.₅As(110): Its faces' As was allowed to bond to the film's metal but not to O, which sets a large dipole. Six As and two Ga atoms there are threefold. In HSE06 the film's bands, and probably its defects' levels with them, lie 1.5 eV lower against the channel than on a cation-terminated (001) face, and the barrier for electrons is 1.2 eV in place of 2.8. Measured barriers are nearer the latter."], "members": [{"member": "0.9 Å into the In₀.₅Ga₀.₅As from interface 2, the lower (110) face of In₀.₅Ga₀.₅As under Al₂O₃ (at Ga11, which was bonded to three As and one O)", "note": "In HSE06's charge −1 the stack has rebonded well beyond the defect, and an atom over 5 Å away has moved by over 1 Å. Its energy and levels include that rearrangement. A cell of twice the area moves HSE06's energy of charge −1 by +0.17 eV, so the values aren't converged to better than that.", "HSE06": 1.17, "HISS": 1.21, "r²SCAN": 1.2}, {"member": "5.0 Å into the In₀.₅Ga₀.₅As from interface 2, the lower (110) face of In₀.₅Ga₀.₅As under Al₂O₃ (at Ga33, which was bonded to four As)", "HSE06": 2.25, "HISS": 2.48, "r²SCAN": 2.13}, {"member": "9.1 Å into the In₀.₅Ga₀.₅As from interface 2, the lower (110) face of In₀.₅Ga₀.₅As under Al₂O₃ (at Ga58, which was bonded to four As)", "HSE06": 2.37, "HISS": 2.6, "r²SCAN": 2.26}], "agreement": {"margin": 0.05, "all methods": {"on_each_member's_sign": {"agree": 3, "disagree": 0}, "on_each_pair's_order": {"agree": 3, "disagree": 0}}, "HISS against HSE06": {"on_each_member's_sign": {"agree": 3, "disagree": 0}, "on_each_pair's_order": {"agree": 3, "disagree": 0}, "mean_difference": 0.167, "mean_absolute_difference_as_percent_of_the_mean_size": 8.6, "mean_absolute_difference_in_changes_between_members_as_percent_of_their_mean_size": 15.8}, "r²SCAN against HSE06": {"on_each_member's_sign": {"agree": 3, "disagree": 0}, "on_each_pair's_order": {"agree": 3, "disagree": 0}, "mean_difference": -0.0667, "mean_absolute_difference_as_percent_of_the_mean_size": 4.5, "mean_absolute_difference_in_changes_between_members_as_percent_of_their_mean_size": 12.5}}}, {"quantity": "the level +2/+1, in eV over the valence edge of In₀.₅Ga₀.₅As", "methods_and_checks": ["Plane-wave PAW DFT, with waves that fade out about a cutoff of 510 eV and end at 561, the one k-point (¼, ¼, ¼) and 0.01 eV of Gaussian smearing. The meta-GGA r²SCAN and the screened hybrid HSE06 each relaxed all the atoms, at a fixed lattice. Each cell is a periodic stack of 200 to 350 atoms or so, and a charge's images are corrected for in a model of layered dielectrics. Each charge has the lowest form that a search found near that site with the charge kept at the defect. Where a level lies outside the stack's gap, one of its charges is only metastable, and may lie several eV over a form that gives its carrier to the bands. A layer's band edges are calculated apart, in the same functional on a k-mesh, and lined up by the potential at its inner atoms. They are the bulk material's, and lack a thin layer's confinement, though a monolayer's are those of the lone sheet. A crystal's have r²SCAN's shift from spin–orbit coupling, which nothing else has, and a glass's lie in the tails of its bands. Against 10 measured levels of dangling bonds at Si and SiC under SiO₂, HSE06 was 0.58 eV off on average (28% of the gap). That failed our check, as it did no better between like cases than predicting no change. On Si its +1/0 levels were on average 0.31 eV too low (28%), and its 0/−1 levels 0.13 eV too high (12%). On SiC those of a C adatom over a second-layer C, which may not be the measured centre, were 2.01 eV too high (62%). Against 46 measured levels of main-group defects in bulk crystals, placed in the middle of such stacks' channels, HSE06 gave a value for 43, and was 0.13 eV off on average (7% of the gap). That missed our marks, but beat predicting no change between like cases. Against 24 measured levels of transition metals placed likewise, HSE06 was 0.18 eV off on average (13% of the gap). That passed our check. Against 9 measured levels in insulators, which are less surely assigned, HSE06 gave a value for 7, and was 0.54 eV off on average (8% of the insulator's calculated gap), mostly too low. That missed our marks, but beat predicting no change between like cases. Against 36 measured valence offsets at insulators, HSE06 was 0.73 eV off on average (36% of their size), mostly too low. That missed our marks, but beat predicting no change between like cases. HSE06's isotropic hyperfine couplings were a median of 22% from 9 measured ones. That missed our marks, but beat predicting no change between like cases. On Al₂O₃ on In₀.₅Ga₀.₅As(110): Its faces' As was allowed to bond to the film's metal but not to O, which sets a large dipole. Six As and two Ga atoms there are threefold. In HSE06 the film's bands, and probably its defects' levels with them, lie 1.5 eV lower against the channel than on a cation-terminated (001) face, and the barrier for electrons is 1.2 eV in place of 2.8. Measured barriers are nearer the latter."], "members": [{"member": "5.0 Å into the In₀.₅Ga₀.₅As from interface 2, the lower (110) face of In₀.₅Ga₀.₅As under Al₂O₃ (at Ga33, which was bonded to four As)", "HSE06": 0.11, "HISS": 0.24, "TASK": 0.03, "r²SCAN": -0.14}, {"member": "9.1 Å into the In₀.₅Ga₀.₅As from interface 2, the lower (110) face of In₀.₅Ga₀.₅As under Al₂O₃ (at Ga58, which was bonded to four As)", "HSE06": 0.19, "HISS": 0.32, "TASK": 0.1, "r²SCAN": -0.07}], "agreement": {"margin": 0.05, "HISS against HSE06": {"on_each_member's_sign": {"agree": 2, "disagree": 0}, "on_each_pair's_order": {"agree": 1, "disagree": 0}, "mean_difference": 0.13, "mean_absolute_difference_as_percent_of_the_mean_size": 86.7, "mean_absolute_difference_in_changes_between_members_as_percent_of_their_mean_size": 0.0}, "TASK against HSE06": {"on_each_member's_sign": {"agree": 1, "disagree": 0, "too_close_to_tell": 1}, "on_each_pair's_order": {"agree": 1, "disagree": 0}, "mean_difference": -0.085, "mean_absolute_difference_as_percent_of_the_mean_size": 56.7, "mean_absolute_difference_in_changes_between_members_as_percent_of_their_mean_size": 12.5}, "r²SCAN against HSE06": {"on_each_member's_sign": {"agree": 0, "disagree": 2}, "on_each_pair's_order": {"agree": 1, "disagree": 0}, "mean_difference": -0.255, "mean_absolute_difference_as_percent_of_the_mean_size": 170.0, "mean_absolute_difference_in_changes_between_members_as_percent_of_their_mean_size": 12.5}}}, {"quantity": "the level +1/0, in eV over the valence edge of In₀.₅Ga₀.₅As", "methods_and_checks": ["Plane-wave PAW DFT, with waves that fade out about a cutoff of 510 eV and end at 561, the one k-point (¼, ¼, ¼) and 0.01 eV of Gaussian smearing. The meta-GGA r²SCAN and the screened hybrid HSE06 each relaxed all the atoms, at a fixed lattice. Each cell is a periodic stack of 200 to 350 atoms or so, and a charge's images are corrected for in a model of layered dielectrics. Each charge has the lowest form that a search found near that site with the charge kept at the defect. Where a level lies outside the stack's gap, one of its charges is only metastable, and may lie several eV over a form that gives its carrier to the bands. A layer's band edges are calculated apart, in the same functional on a k-mesh, and lined up by the potential at its inner atoms. They are the bulk material's, and lack a thin layer's confinement, though a monolayer's are those of the lone sheet. A crystal's have r²SCAN's shift from spin–orbit coupling, which nothing else has, and a glass's lie in the tails of its bands. Against 10 measured levels of dangling bonds at Si and SiC under SiO₂, HSE06 was 0.58 eV off on average (28% of the gap). That failed our check, as it did no better between like cases than predicting no change. On Si its +1/0 levels were on average 0.31 eV too low (28%), and its 0/−1 levels 0.13 eV too high (12%). On SiC those of a C adatom over a second-layer C, which may not be the measured centre, were 2.01 eV too high (62%). Against 46 measured levels of main-group defects in bulk crystals, placed in the middle of such stacks' channels, HSE06 gave a value for 43, and was 0.13 eV off on average (7% of the gap). That missed our marks, but beat predicting no change between like cases. Against 24 measured levels of transition metals placed likewise, HSE06 was 0.18 eV off on average (13% of the gap). That passed our check. Against 9 measured levels in insulators, which are less surely assigned, HSE06 gave a value for 7, and was 0.54 eV off on average (8% of the insulator's calculated gap), mostly too low. That missed our marks, but beat predicting no change between like cases. Against 36 measured valence offsets at insulators, HSE06 was 0.73 eV off on average (36% of their size), mostly too low. That missed our marks, but beat predicting no change between like cases. HSE06's isotropic hyperfine couplings were a median of 22% from 9 measured ones. That missed our marks, but beat predicting no change between like cases. On Al₂O₃ on In₀.₅Ga₀.₅As(110): Its faces' As was allowed to bond to the film's metal but not to O, which sets a large dipole. Six As and two Ga atoms there are threefold. In HSE06 the film's bands, and probably its defects' levels with them, lie 1.5 eV lower against the channel than on a cation-terminated (001) face, and the barrier for electrons is 1.2 eV in place of 2.8. Measured barriers are nearer the latter."], "members": [{"member": "5.0 Å into the In₀.₅Ga₀.₅As from interface 2, the lower (110) face of In₀.₅Ga₀.₅As under Al₂O₃ (at Ga33, which was bonded to four As)", "HSE06": 0.41, "HISS": 0.58, "TASK": 0.4, "r²SCAN": 0.18}, {"member": "9.1 Å into the In₀.₅Ga₀.₅As from interface 2, the lower (110) face of In₀.₅Ga₀.₅As under Al₂O₃ (at Ga58, which was bonded to four As)", "HSE06": 0.53, "HISS": 0.69, "TASK": 0.51, "r²SCAN": 0.3}], "agreement": {"margin": 0.05, "HISS against HSE06": {"on_each_member's_sign": {"agree": 2, "disagree": 0}, "on_each_pair's_order": {"agree": 1, "disagree": 0}, "mean_difference": 0.165, "mean_absolute_difference_as_percent_of_the_mean_size": 35.1, "mean_absolute_difference_in_changes_between_members_as_percent_of_their_mean_size": 8.3}, "TASK against HSE06": {"on_each_member's_sign": {"agree": 2, "disagree": 0}, "on_each_pair's_order": {"agree": 1, "disagree": 0}, "mean_difference": -0.015, "mean_absolute_difference_as_percent_of_the_mean_size": 3.2, "mean_absolute_difference_in_changes_between_members_as_percent_of_their_mean_size": 8.3}, "r²SCAN against HSE06": {"on_each_member's_sign": {"agree": 2, "disagree": 0}, "on_each_pair's_order": {"agree": 1, "disagree": 0}, "mean_difference": -0.23, "mean_absolute_difference_as_percent_of_the_mean_size": 48.9, "mean_absolute_difference_in_changes_between_members_as_percent_of_their_mean_size": 0.0}}}, {"quantity": "the formation energy of charge +2, in eV, with atoms exchanged with their elements and the Fermi level at the valence edge of In₀.₅Ga₀.₅As", "methods_and_checks": ["Plane-wave PAW DFT, with waves that fade out about a cutoff of 510 eV and end at 561, the one k-point (¼, ¼, ¼) and 0.01 eV of Gaussian smearing. The meta-GGA r²SCAN and the screened hybrid HSE06 each relaxed all the atoms, at a fixed lattice. Each cell is a periodic stack of 200 to 350 atoms or so, and a charge's images are corrected for in a model of layered dielectrics. Each charge has the lowest form that a search found near that site with the charge kept at the defect. Where a level lies outside the stack's gap, one of its charges is only metastable, and may lie several eV over a form that gives its carrier to the bands. A layer's band edges are calculated apart, in the same functional on a k-mesh, and lined up by the potential at its inner atoms. They are the bulk material's, and lack a thin layer's confinement, though a monolayer's are those of the lone sheet. A crystal's have r²SCAN's shift from spin–orbit coupling, which nothing else has, and a glass's lie in the tails of its bands. Against 10 measured levels of dangling bonds at Si and SiC under SiO₂, HSE06 was 0.58 eV off on average (28% of the gap). That failed our check, as it did no better between like cases than predicting no change. On Si its +1/0 levels were on average 0.31 eV too low (28%), and its 0/−1 levels 0.13 eV too high (12%). On SiC those of a C adatom over a second-layer C, which may not be the measured centre, were 2.01 eV too high (62%). Against 46 measured levels of main-group defects in bulk crystals, placed in the middle of such stacks' channels, HSE06 gave a value for 43, and was 0.13 eV off on average (7% of the gap). That missed our marks, but beat predicting no change between like cases. Against 24 measured levels of transition metals placed likewise, HSE06 was 0.18 eV off on average (13% of the gap). That passed our check. Against 9 measured levels in insulators, which are less surely assigned, HSE06 gave a value for 7, and was 0.54 eV off on average (8% of the insulator's calculated gap), mostly too low. That missed our marks, but beat predicting no change between like cases. Against 36 measured valence offsets at insulators, HSE06 was 0.73 eV off on average (36% of their size), mostly too low. That missed our marks, but beat predicting no change between like cases. HSE06's isotropic hyperfine couplings were a median of 22% from 9 measured ones. That missed our marks, but beat predicting no change between like cases. On Al₂O₃ on In₀.₅Ga₀.₅As(110): Its faces' As was allowed to bond to the film's metal but not to O, which sets a large dipole. Six As and two Ga atoms there are threefold. In HSE06 the film's bands, and probably its defects' levels with them, lie 1.5 eV lower against the channel than on a cation-terminated (001) face, and the barrier for electrons is 1.2 eV in place of 2.8. Measured barriers are nearer the latter."], "members": [{"member": "5.0 Å into the In₀.₅Ga₀.₅As from interface 2, the lower (110) face of In₀.₅Ga₀.₅As under Al₂O₃ (at Ga33, which was bonded to four As)", "HSE06": 1.73, "HISS": 1.66, "r²SCAN": 2.1}, {"member": "9.1 Å into the In₀.₅Ga₀.₅As from interface 2, the lower (110) face of In₀.₅Ga₀.₅As under Al₂O₃ (at Ga58, which was bonded to four As)", "HSE06": 1.65, "HISS": 1.59, "r²SCAN": 2.04}], "agreement": {"margin": 0.05, "all methods": {"on_each_member's_sign": {"agree": 2, "disagree": 0}, "on_each_pair's_order": {"agree": 1, "disagree": 0}}, "HISS against HSE06": {"on_each_member's_sign": {"agree": 2, "disagree": 0}, "on_each_pair's_order": {"agree": 1, "disagree": 0}, "mean_difference": -0.065, "mean_absolute_difference_as_percent_of_the_mean_size": 3.8, "mean_absolute_difference_in_changes_between_members_as_percent_of_their_mean_size": 12.5}, "r²SCAN against HSE06": {"on_each_member's_sign": {"agree": 2, "disagree": 0}, "on_each_pair's_order": {"agree": 1, "disagree": 0}, "mean_difference": 0.38, "mean_absolute_difference_as_percent_of_the_mean_size": 22.5, "mean_absolute_difference_in_changes_between_members_as_percent_of_their_mean_size": 25.0}}}, {"quantity": "the formation energy of charge +1, in eV, with atoms exchanged with their elements and the Fermi level at the valence edge of In₀.₅Ga₀.₅As", "methods_and_checks": ["Plane-wave PAW DFT, with waves that fade out about a cutoff of 510 eV and end at 561, the one k-point (¼, ¼, ¼) and 0.01 eV of Gaussian smearing. The meta-GGA r²SCAN and the screened hybrid HSE06 each relaxed all the atoms, at a fixed lattice. Each cell is a periodic stack of 200 to 350 atoms or so, and a charge's images are corrected for in a model of layered dielectrics. Each charge has the lowest form that a search found near that site with the charge kept at the defect. Where a level lies outside the stack's gap, one of its charges is only metastable, and may lie several eV over a form that gives its carrier to the bands. A layer's band edges are calculated apart, in the same functional on a k-mesh, and lined up by the potential at its inner atoms. They are the bulk material's, and lack a thin layer's confinement, though a monolayer's are those of the lone sheet. A crystal's have r²SCAN's shift from spin–orbit coupling, which nothing else has, and a glass's lie in the tails of its bands. Against 10 measured levels of dangling bonds at Si and SiC under SiO₂, HSE06 was 0.58 eV off on average (28% of the gap). That failed our check, as it did no better between like cases than predicting no change. On Si its +1/0 levels were on average 0.31 eV too low (28%), and its 0/−1 levels 0.13 eV too high (12%). On SiC those of a C adatom over a second-layer C, which may not be the measured centre, were 2.01 eV too high (62%). Against 46 measured levels of main-group defects in bulk crystals, placed in the middle of such stacks' channels, HSE06 gave a value for 43, and was 0.13 eV off on average (7% of the gap). That missed our marks, but beat predicting no change between like cases. Against 24 measured levels of transition metals placed likewise, HSE06 was 0.18 eV off on average (13% of the gap). That passed our check. Against 9 measured levels in insulators, which are less surely assigned, HSE06 gave a value for 7, and was 0.54 eV off on average (8% of the insulator's calculated gap), mostly too low. That missed our marks, but beat predicting no change between like cases. Against 36 measured valence offsets at insulators, HSE06 was 0.73 eV off on average (36% of their size), mostly too low. That missed our marks, but beat predicting no change between like cases. HSE06's isotropic hyperfine couplings were a median of 22% from 9 measured ones. That missed our marks, but beat predicting no change between like cases. On Al₂O₃ on In₀.₅Ga₀.₅As(110): Its faces' As was allowed to bond to the film's metal but not to O, which sets a large dipole. Six As and two Ga atoms there are threefold. In HSE06 the film's bands, and probably its defects' levels with them, lie 1.5 eV lower against the channel than on a cation-terminated (001) face, and the barrier for electrons is 1.2 eV in place of 2.8. Measured barriers are nearer the latter."], "members": [{"member": "5.0 Å into the In₀.₅Ga₀.₅As from interface 2, the lower (110) face of In₀.₅Ga₀.₅As under Al₂O₃ (at Ga33, which was bonded to four As)", "HSE06": 1.84, "HISS": 1.9, "r²SCAN": 1.95}, {"member": "9.1 Å into the In₀.₅Ga₀.₅As from interface 2, the lower (110) face of In₀.₅Ga₀.₅As under Al₂O₃ (at Ga58, which was bonded to four As)", "HSE06": 1.84, "HISS": 1.91, "r²SCAN": 1.97}], "agreement": {"margin": 0.05, "all methods": {"on_each_member's_sign": {"agree": 2, "disagree": 0}, "on_each_pair's_order": {"agree": 0, "disagree": 0, "too_close_to_tell": 1}}, "HISS against HSE06": {"on_each_member's_sign": {"agree": 2, "disagree": 0}, "on_each_pair's_order": {"agree": 0, "disagree": 0, "too_close_to_tell": 1}, "mean_difference": 0.065, "mean_absolute_difference_as_percent_of_the_mean_size": 3.5, "mean_absolute_difference_in_changes_between_members_as_percent_of_their_mean_size": null}, "r²SCAN against HSE06": {"on_each_member's_sign": {"agree": 2, "disagree": 0}, "on_each_pair's_order": {"agree": 0, "disagree": 0, "too_close_to_tell": 1}, "mean_difference": 0.12, "mean_absolute_difference_as_percent_of_the_mean_size": 6.5, "mean_absolute_difference_in_changes_between_members_as_percent_of_their_mean_size": null}}}]}